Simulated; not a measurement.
{"formula": "LaCo2Si", "space_group": "Cmcm", "property": "optical response and colour of a metal", "method": {"name": "r²SCAN", "program": "dft", "known_error": "In our tests on 21 metals, its reflectance near 633 nm missed the measured one by 4 percentage points in the median, but by 19 to 28 in copper, TiN and AuAl₂, and in an earlier test by 38 in VN."}, "notes": ["The spectrum is that of independent particles, without local fields or spin–orbit coupling. The free electrons' damping isn't calculated, but taken as 0.1 eV. The transitions between bands are smeared by 0.1 eV, and their lifetimes, which would smooth peaks and dips, are left out.", "A reflectance is a flat surface's at normal incidence, and the colour is that of its mirror reflection in daylight. They and ε are means over polarisations. The film is free-standing and has that mean ε, and the sunlight is AM1.5G. The sphere is far smaller than the wavelength, and a value for a range is a mean over photon energy.", "These are the figures of the magnetic order that is given, and can change much with that order. The plasma energy and colour can be far off if the moments are false. r²SCAN misplaces the f levels of La, so the transitions from or to them are unreliable.", "The lowest plasmon is taken as the first energy at which ε₁ rises through zero with an ε₂ under 2, or under 5 if that zero is sharp. The strongest peak of energy loss can lie far higher. Over 8 eV ε₁ often grazes zero, so the plasmon can be many eV wide, and another zero could have counted. Its energy hasn't been tested against measurement.", "The remaining notes are on the crystal's structure and ground state.", "r²SCAN puts the magnetic metals Cr, Fe and Co too low in energy beside many of their compounds, so one that has been made can seem unstable, most of all where that element is among its competing phases.", "r²SCAN can give a metal moments that are too large, or that the real one lacks, and can choose the wrong order."], "structure": {"cell": {"a": 4.138, "b": 16.53, "c": 4.009}, "sites": [["La", "4c", 0, 0.1037, 0.25], ["Co", "4c", 0, 0.4657, 0.25], ["Co", "4c", 0, 0.752, 0.25], ["Si", "4c", 0, 0.3149, 0.25]], "relaxed_in": "r²SCAN", "starting_structure": "a guess, made by putting other elements into a known structure and scaling its cell"}, "values": {"unscreened_plasma_energy_of_free_electrons_eV": 3.02, "least_unscreened_plasma_energy_over_polarisations_eV": 2.25, "polarisation_of_plasmon_and_onset": "along c", "lowest_plasmon_eV": 14.05, "interband_onset_eV": null, "reflectance_percent": {"450 nm": 47, "550 nm": 55, "633 nm": 56, "650 nm": 57}, "permittivity_at_633_nm": {"ε1": -1.5, "ε2": 22}, "interband_ε2": {"0.5 eV": 35, "0.75 eV": 31, "1 eV": 32, "1.25 eV": 31, "1.5 eV": 28, "2 eV": 21, "3 eV": 12, "5 eV": 7.0}, "plasmonic_quality_−ε1/ε2_at_633_nm": 0.07, "colour_CIELAB": {"L*": 79, "a*": -2, "b*": 7, "C*": 7}, "sunlight_absorbed_by_an_opaque_piece_percent": 45, "daylight_through_a_10_nm_film_percent": 24, "width_of_hyperbolic_range_eV": 0.0, "absorption_of_a_small_sphere_in_water_um2_per_um3": {"400 to 700 nm": 17, "700 to 1350 nm": 4.3}, "mean_interband_ε2_from_800_to_2500_nm": 31}, "ground_state": {"method": "r²SCAN", "program": "dft", "energy_above_hull_meV_per_atom": 90, "magnetic_order": "ferrimagnetic"}, "notes_on_the_results": {"notes": ["The free electrons' plasma energy is 3.02 eV (3.3 along a, 2.3 along b and 3.4 along c). The plasmon is given for light polarised along c, where the crystal conducts best. That polarisation's ε₁ first rises through zero at 0.61 eV, but with an ε₂ of 26 that is too damped to count as a plasmon. The lowest zero that is sharp, or has little loss, is the plasmon at 14.05 eV.", "For light polarised along c, the ε₂ of the transitions between bands is already over 1 at 0.3 eV, the lowest energy that is looked at, so no onset is given. A clear window, in which it stays under 1 just above the plasmon, is looked for only where the plasmon lies under 5 eV.", "At 633 nm, by axis, ε is 4.2 + 20i along a, −3.7 + 20i along b and −4.9 + 25i along c. Depending on the polarisation, it reflects 51% along a, 58% along b and 61% along c, a contrast of 10 points.", "The absorption of a small sphere of it in water has no strong, clear peak between 0.5 and 5 eV, but rises to 70 μm² per μm³ by 5 eV. The sphere's plasmon needs ε₁ near −3.5 and a small ε₂.", "From 1.52 eV to 3.27 eV, ε₁ is negative for one polarisation and positive for another, and that is the widest of several such stretches. But to count as hyperbolic it has to be larger in size than ε₂ in both, and no such range is 0.05 eV wide. Within that stretch it comes nearest at 1.80 eV, where ε is 6.1 + 21i along a, −6.7 + 24i along b and −2.1 + 30i along c."]}, "run_times": {"this_property": ["r²SCAN single point with independent-particle optics (8 atoms, 630 k-points, 315-point k-mesh for the optics, 137 bands, k·p interpolation between the k-points, spin-polarised): 78 s on 16 vCPUs (Intel Xeon)."]}}